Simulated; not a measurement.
{"formula": "Mg5Zn3", "space_group": "C2/m", "property": "relaxed structure and formation energy", "method": {"name": "r²SCAN", "program": "dft", "known_error": "On alloys and other crystals with few anions or none in our tests, it missed measured formation enthalpies by 0.05 eV per atom and volumes by 1.5% on average. Its competing phases and elements may have used any of our builds. Put on one zero, their energies agreed within 0.13 meV per atom in nine of ten, but about one magnetic run in fifty ended in another state."}, "notes": ["The hull is built from a list of measured and predicted phases of these elements, in the same method. Most of those were relaxed by a learned potential and then loosely by DFT, which in a few left the potential's cell as it was.", "The states at the Fermi level are averaged over about 0.1 eV.", "A label such as Mg1 counts that element's sites, in the structure's order.", "The formation energy is relative to hcp Mg and hcp Zn."], "values": {"formation_energy_eV_per_atom": -0.048, "energy_above_hull_meV_per_atom": 45, "cohesive_energy_eV_per_atom": 1.67, "band_gap_eV": 0.0, "states_at_fermi_level_per_eV_per_atom": 0.34, "unenhanced_sommerfeld_coefficient_mJ_per_K2_per_mol_of_atoms": 0.8, "density_g_per_cm3": 3.48, "volume_Å3_per_atom": 18.97, "magnetic_order": "none", "dimensions_of_bonding": 3, "is_polar": false, "nearest_neighbours_Å": {"Mg–Mg": 2.67, "Zn–Zn": 2.68, "Mg–Zn": 2.8}, "neighbours": {"Mg1": "10 Mg (2 at 2.67 to 2.68 and 8 at 3.36 to 3.40 Å) and 4 Zn (2 at 2.80 and 2 at 2.81 Å)", "Mg2": "6 Zn at 2.80 to 3.13 Å and 9 Mg at 3.05 to 3.52 Å", "Mg3": "6 Zn at 2.81 to 3.12 Å and 9 Mg at 3.03 to 3.52 Å", "Zn1": "2 Zn at 2.68 Å and 8 Mg (4 at 2.81, 2 at 2.83 and 2 at 2.84 Å)", "Zn2": "10 Mg at 2.80 to 3.13 Å", "Zn3": "10 Mg at 2.81 to 3.12 Å"}, "lowest_mixture_of_other_formulas": [{"formula": "MgZn2", "space_group": "P6_3/mmc", "share_of_atoms": 0.562, "formation_energy_eV_per_atom": -0.165, "structure_is_from": "the Materials Project"}, {"formula": "Mg", "share_of_atoms": 0.438}], "energy_above_that_mixture_meV_per_atom": 45}, "structure": {"cell": {"a": 5.352, "b": 15.025, "c": 7.967, "beta": 108.67}, "sites": [["Mg", "4i", 0.25, 0, 0.4996], ["Mg", "8j", 0.1043, 0.3203, 0.7017], ["Mg", "8j", 0.1778, 0.1008, 0.8588], ["Zn", "4g", 0, 0.2505, 0], ["Zn", "4h", 0, 0.1639, 0.5], ["Zn", "4i", 0.3442, 0, 0.1724]], "relaxed_in": "r²SCAN", "before_relaxation": {"source": "a calculated one from the Alexandria database", "space_group": "C2/m", "cell": {"a": 5.557, "b": 15.077, "c": 7.86, "beta": 107.35}, "sites": [["Mg", "4i", 0.247, 0, 0.4931], ["Mg", "8j", 0.1154, 0.321, 0.7039], ["Mg", "8j", 0.1726, 0.1023, 0.8578], ["Zn", "4g", 0, 0.2513, 0], ["Zn", "4h", 0, 0.1645, 0.5], ["Zn", "4i", 0.3774, 0, 0.1661]]}}, "notes_on_the_results": {"notes": ["DFT reaches this structure both by itself and after a learned potential has taken the relaxation's first steps. No distortion of lower symmetry was looked for, except any that an order of spins or orbitals brings, so the crystal may be unstable against one.", "Another structure of this formula, one built by analogy with a form of Mg₅Hg₃, in space group P6_3/mcm, lies 13 meV per atom below the crystal. That structure has a formation energy of −0.061 eV per atom and 19.2 Å³ per atom, and is listed with 16 atoms in its primitive cell. On its own mesh of k-points, that structure's gap is zero in r²SCAN.", "No lower state came from starting with parallel spins."]}, "run_times": {"relaxation_and_ground_state": ["The learned potential PET-MAD, first guess at the structure, which DFT may not use (16 atoms): 14 s on 4 vCPUs (AMD EPYC).", "r²SCAN single point, 2 runs (16 atoms, spin-polarised): 31 s (45 k-points) and 34 s (36 k-points) on 4 vCPUs (Intel Xeon).", "r²SCAN single point, 4 runs (16 atoms): from 6 s (120 k-points, spin-polarised, light settings) to 29 s (324 k-points) on 16 vCPUs, summing to 50 s.", "r²SCAN relaxation, 4 runs (16 atoms): from 8 s (48 k-points, 5 steps) to 69 s (324 k-points, 8 steps) on 16 vCPUs (Intel Xeon), summing to 2.4 min.", "r²SCAN single point with band energies (16 atoms, 192 k-points, bands at 243 k-points): 20 s on 16 vCPUs (AMD EPYC).", "Together these used 62 vCPU-minutes."]}}